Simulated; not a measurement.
{"formula": "La4FeGa3O12", "space_group": "P-1", "property": "electronic permittivity and Born charges", "method": {"name": "HSE06 perturbation theory, with the ions held, on the structure from r²SCAN+U (U = 2.5 eV on Fe), in its magnetic order", "program": "dft", "known_error": "In our tests of HSE06 on 15 magnetic insulators, beside four in which it gave no value or didn't finish, the electronic permittivity was typically 6% from the measured one, and no crystal's mean error was much over 10%, except in two compounds of Eu, whose values were 20 and 51% too high."}, "notes": ["The indices and the reflectance, at normal incidence, hold well below the gap and above the vibrations, and the polarisability is by Clausius and Mossotti's relation. A single permittivity is a mean over directions, and the single index and the reflectance follow from the mean electronic permittivity. The principal indices are listed lowest first, and the birefringence is their spread.", "Tensors have x along a and y in the plane of a and b, and a Born tensor is that of the atom at its site's listed position, with a row for each direction of the field. An element's sites are numbered in the structure's order.", "The structure's stability wasn't tested in HSE06.", "The remaining notes are on the crystal's structure and ground state.", "In our tests on oxides, the gap in r²SCAN with a U missed measured ones by 0.5 eV on average, and was about as often too wide as too narrow.", "r²SCAN+U can choose the wrong magnetic order, or give one to a crystal that really has none."], "structure": {"cell": {"a": 5.519, "b": 5.515, "c": 9.541, "alpha": 106.86, "beta": 90.21, "gamma": 119.52}, "sites": [["La", "2i", 0.1193, 0.2448, 0.3759], ["La", "2i", 0.3825, 0.7573, 0.1259], ["Fe", "1a", 0, 0, 0], ["Ga", "1f", 0.5, 0, 0.5], ["Ga", "2i", 0.2488, 0.4986, 0.7489], ["O", "2i", 0.0483, 0.6701, 0.8729], ["O", "2i", 0.1469, 0.2095, 0.8524], ["O", "2i", 0.1056, 0.7917, 0.396], ["O", "2i", 0.3544, 0.7899, 0.6447], ["O", "2i", 0.4005, 0.2115, 0.1054], ["O", "2i", 0.4497, 0.3245, 0.6243]], "relaxed_in": "r²SCAN+U (U = 2.5 eV on Fe)", "starting_structure": "a calculated one from the Materials Project"}, "values": {"electronic_permittivity": 4.57, "refractive_index": 2.14, "principal_refractive_indices": [2.118, 2.127, 2.167], "birefringence": 0.049, "reflectance_below_the_gap": 0.131, "electronic_polarisability_Å3_per_formula_unit": 30.9, "electronic_permittivity_tensor": [[4.56, 0.09, 0.01], [0.09, 4.64, -0.01], [0.01, -0.01, 4.51]], "born_charges_e": [{"site": "La1", "mean": 4.27, "tensor": [[4.15, 0.23, 0.08], [0.23, 4.38, -0.07], [0.11, -0.04, 4.3]]}, {"site": "La2", "mean": 4.21, "tensor": [[4.21, 0.18, 0.07], [0.3, 4.49, -0.09], [0.09, -0.04, 3.94]]}, {"site": "Fe", "mean": 3.75, "tensor": [[3.87, 0.19, -0.07], [-0.01, 3.79, 0.04], [-0.14, -0.07, 3.59]]}, {"site": "Ga1", "mean": 3.37, "tensor": [[3.37, 0.11, -0.04], [-0.04, 3.32, 0.06], [-0.09, -0.04, 3.42]]}, {"site": "Ga2", "mean": 3.51, "tensor": [[3.48, -0.01, -0.03], [0.01, 3.57, 0.04], [-0.02, 0.06, 3.47]]}, {"site": "O1", "mean": -2.62, "tensor": [[-2.68, 0.09, 0.35], [0.08, -2.78, -0.27], [0.29, -0.25, -2.4]]}, {"site": "O2", "mean": -2.62, "tensor": [[-2.39, -0.13, -0.04], [-0.11, -2.85, 0.4], [-0.01, 0.32, -2.63]]}, {"site": "O3", "mean": -2.58, "tensor": [[-2.56, -0.13, -0.15], [-0.12, -2.55, -0.01], [-0.2, -0.02, -2.63]]}, {"site": "O4", "mean": -2.56, "tensor": [[-2.43, -0.05, -0.08], [-0.07, -2.64, 0.13], [-0.06, 0.2, -2.61]]}, {"site": "O5", "mean": -2.61, "tensor": [[-2.82, -0.25, -0.34], [-0.24, -2.53, -0.08], [-0.31, -0.04, -2.47]]}, {"site": "O6", "mean": -2.57, "tensor": [[-2.57, -0.06, 0.19], [-0.06, -2.65, -0.11], [0.23, -0.13, -2.47]]}]}, "ground_state": {"method": "r²SCAN+U", "program": "dft", "energy_above_hull_meV_per_atom": 8, "magnetic_order": "antiferromagnetic"}, "run_times": {"this_property": ["HSE06 single point (40 atoms, 12 k-points, spin-polarised): 77 s on 16 vCPUs (Intel Xeon).", "HSE06 DFPT permittivity and Born charges with their ground state (40 atoms, 12 k-points, further k-points of its own for the field's response, spin-polarised): 13 min on 32 vCPUs (Intel Xeon).", "Together these used 7.5 vCPU-hours."]}}